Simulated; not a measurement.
{"formula": "Ba3SeO6", "space_group": "R-3", "property": "band gap under pressure", "method": {"name": "r²SCAN, from cells of slightly less and more volume with the shape and atoms relaxed, at 0 K", "program": "dft", "known_error": "In our tests of r²SCAN on nine mostly stiff crystals without moments, the gap's dE/d ln V was on average 1.0 eV from the measured one and its dE/dP 7 meV per GPa, though a soft crystal's error per GPa can be many times that."}, "notes": ["The remaining notes are on the crystal's structure and ground state.", "The gap in r²SCAN is typically 20 to 30% too narrow, by our tests."], "values": {"gap_slope_with_pressure_meV_per_GPa": 56.3, "gap_slope_with_log_volume_eV": -5.99, "least_direct_gap_slope_with_log_volume_eV": -5.99, "hydrostatic_bulk_modulus_GPa": 106}, "structure": {"cell": {"a": 6.13, "c": 14.603}, "sites": [["Ba", "3a", 0, 0, 0], ["Ba", "6c", 0, 0, 0.2531], ["Se", "3b", 0, 0, 0.5], ["O", "18f", 0.0591, 0.4831, 0.2385]], "relaxed_in": "r²SCAN", "starting_structure": "a calculated one, made by putting other elements into a structure from the Materials Project or the Crystallography Open Database and relaxing it with the learned potential PET-OMat"}, "ground_state": {"method": "r²SCAN", "program": "dft", "energy_above_hull_meV_per_atom": 2, "band_gap_eV": 3.48, "magnetic_order": "none"}, "notes_on_the_results": {"notes": ["With 2% less and more volume (steps of 0.02 in ln V), and the shape and atoms relaxed, the pressure changes by +2.23 and −2.02 GPa, which is a bulk modulus of 106 GPa. Each 1% of volume changes a by 0.34% and c by 0.32%.", "The r²SCAN gap changes by +122 meV when squeezed and by −118 meV when stretched, so dE/d ln V is −5.99 eV and dE/dP is 56.3 meV per GPa.", "The gap stays direct, so the least direct gap has nearly the same slope."]}, "run_times": {"this_property": ["r²SCAN relaxation in a fixed cell, 7 runs (10 atoms, 6×6×6 k-mesh): from 6 s (2 steps) to 9 s (3 steps) on 16 vCPUs (AMD EPYC), summing to 53 s.", "r²SCAN single point with band energies, 3 runs (10 atoms, 4×4×4 k-mesh, bands at 43 k-points): 10 to 11 s each on 4 vCPUs (AMD EPYC), summing to 31 s.", "Together these used 16 vCPU-minutes."]}}